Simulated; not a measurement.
{"formula": "FeBr2", "space_group": "P-3m1", "property": "relaxed structure and ground state", "method": {"name": "r²SCAN+D3", "program": "dft", "in_general": "The crystal is relaxed with density functional theory in a plane-wave PAW code, using r²SCAN+D3, with spin. That is r²SCAN, a meta-GGA functional, with the D3(BJ) correction for dispersion forces. DFT starts from a learned potential's guess (PET-MAD or PET-OMat) where that lies near the starting structure, and from the starting structure too where the guess goes far. A few collinear magnetic orders are tried wherever a moment survives, and the relaxation keeps the starting symmetry unless such an order lowers it. All this is at 0 K, for perfectly ordered crystals, without zero-point energy, spin–orbit coupling or a Hubbard U. D3 adds an attraction between pairs of atoms, whose strength goes by their elements and their numbers of neighbours. It is used with Becke–Johnson damping and without its three-body term. D4 has one, but its pair terms differ too, since they depend on charges and have other fitted numbers. In the binding between layers, chains or molecules, that difference outweighed the triples in about half of 38 crystals that we compared. For some elements the pairs' strength can change abruptly with the number of neighbours, which put steps of up to 75 meV per atom in the energies of their measured crystals as we scaled the cells. Such steps turned up with Cr, Mn, Fe, Co, Ni, Ge, Mo, Tc, Ru, Pd, In, Sn, W, Re, Tl and Pb, though seldom with some of them."}, "notes": ["The dispersion term of r²SCAN+D3 can change abruptly with an atom's number of neighbours. As we scaled measured crystals' cells, this put steps of up to 43 meV per atom in the energies of some with Fe. We didn't check this crystal or its elements' references for such a step. One could make its cell and energy wrong."], "caution": "Some of these results are doubtful; see the notes after them.", "structure": {"cell": {"a": 3.738, "c": 6.203}, "sites": [["Fe", "1a", 0, 0, 0], ["Br", "2d", "1/3", "2/3", 0.2385]], "relaxed_in": "r²SCAN+D3", "starting_structure": "a measured one from the Crystallography Open Database", "before_relaxation": {"space_group": "P-3m1", "cell": {"a": 3.776, "c": 6.227}, "sites": [["Fe", "1a", 0, 0, 0], ["Br", "2d", "1/3", "2/3", 0.2381]]}}, "values": {"volume_Å3_per_atom": 25.02, "density_g_per_cm3": 4.77, "formation_energy_eV_per_atom": -0.726, "band_gap_eV": 0.8, "least_direct_gap_eV": 0.8, "magnetic_order": "antiferromagnetic", "net_spin_moment_μB_per_formula_unit": 0.0, "largest_atomic_spin_moment_μB": 3.54}, "measured": ["Measured at an unlisted temperature: a = 3.776 Å and c = 6.227 Å (Zeitschrift für Kristallographie - New Crystal Structures 216, 510, 2001; COD 8101148). The relaxed volume is 2.4% smaller. In the measured cell, the relaxed fractional coordinates put every atom within 0.01 Å of its measured place."], "notes_on_the_results": {"notes": ["Relaxed FeBr₂: space group P-3m1, 3 atoms in the primitive cell, 25.02 Å³ per atom, 4.77 g/cm³", "Neighbours: Fe has 6 Br at 2.62 Å [FeBr₆ octahedron]. Br has 3 Fe at 2.62 Å. The shortest Fe–Fe distance is 3.74 Å.", "The strongest bonds, judged by their lengths, form layers, and the shortest contact between those is Br–Br at 3.90 Å.", "DFT ends in this structure both from the starting structure and from a learned potential's guess.", "Formation energy: −0.726 eV per atom, from ferromagnetic bcc Fe (space group Im-3m) and solid Br₂ (space group Cmce).", "D3's coefficients for Fe aren't steady in this crystal. As its lengths go from 85% to 102%, their change moves D3's energy by 38 meV per atom, by the program s-dftd3. In our tests of HSE06+D3, crystals in which it moved by over 8 meV per atom typically came out 2% larger in volume than in r²SCAN+rVV10, and others 3% smaller. So this cell and its energy may be false.", "Magnetism: undecided, since the states that were compared may fill their orbitals differently. The results here are for the one that ends lowest, which is antiferromagnetic, with no net moment. Spins are opposed in 2/3 of the Fe–Fe pairs at 3.74 Å. The moments within atomic spheres, whose radii are about 0.4 of each atom's shortest bond and so grow with it, are Fe ±3.54, Br ±0.03 μB.", "This is the lowest state found from 11 collinear starts. On the structure relaxed from parallel spins, rougher runs with fewer k-points give the states these energies in meV per Fe, by the share of Fe–Fe pairs that are opposed: this order (2/3 at 3.71 Å, all at 6.23 Å and 1/3 at 6.43 Å), −107; 2/3 at 3.71 Å, none at 6.23 Å and 1/3 at 6.43 Å, −107; 2/3 at 3.71 Å, none at 6.23 Å and 2/3 at 6.43 Å, −5.5; none at 3.71 Å, all at 6.23 Å and none at 6.43 Å, −3.2; parallel, 0. With each relaxed and with the full k-points, this state lies 111 meV per Fe below parallel spins. The list leaves out further states, from +74 up. In the list, the states at −5.5, −3.2 and 0 are metals.", "The starting symmetry leaves electrons in a partly filled degenerate level, which this order's lower symmetry splits. Parallel spins weren't found with it split alike, so the difference between the two isn't a coupling of spins alone, and isn't counted as one.", "This order strains the crystal by up to 1.0% and shifts atoms by up to 0.01 Å, which is averaged out in the structure above. Before that averaging, Fe has 6 Br (2 at 2.60, 2 at 2.61 and 2 at 2.64 Å).", "Band gap (r²SCAN+D3): 0.80 eV, direct. That is in the zone of the magnetic cell, which is 4 times as large as the crystal's primitive cell and folds its bands."], "on_the_method": {"caveats": ["D3's coefficients for Fe aren't steady in this crystal. As its lengths go from 85% to 102%, their change moves D3's energy by 38 meV per atom, by the program s-dftd3. In our tests of HSE06+D3, crystals in which it moved by over 8 meV per atom typically came out 2% larger in volume than in r²SCAN+rVV10, and others 3% smaller. So this cell and its energy may be false.", "D3's coefficients change steeply with this crystal's size, which may have given it a false cell, energy, modulus or magnetic order."]}}, "run_times": {"this_calculation": ["r²SCAN+D3 single point, 16 runs: from 3 s (3 atoms, 288 k-points, light settings) to 1.9 min (6 atoms, 96 k-points, spin-polarised, light settings) on 4 vCPUs, summing to 5.8 min.", "r²SCAN+D3 relaxation, 3 runs (3 atoms, spin-polarised): from 24 s (240 k-points, 7 steps) to 3.9 min (576 k-points, 17 steps) on 4 vCPUs, summing to 4.8 min.", "r²SCAN+D3 relaxation, 6 runs (spin-polarised): from 20 s (12 atoms, 120 k-points, 2 steps) to 88 s (6 atoms, 240 k-points, 12 steps) on 16 vCPUs (AMD EPYC), summing to 5.0 min.", "r²SCAN+D3 single point with band energies, 2 runs (12 atoms, 120 k-points, spin-polarised): 11 s (bands at 5 k-points) and 61 s (bands at 122 k-points) on 16 vCPUs.", "s-dftd3, D3 dispersion energies at several volumes (3 atoms): 2 s on 4 vCPUs (AMD EPYC).", "Together these used 2.4 vCPU-hours."]}}